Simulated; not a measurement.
{"formula": "Sc2Zr4Sn3N3", "space_group": "C2/c", "property": "Mössbauer parameters", "of": {"nucleus": "119Sn"}, "method": {"name": "r²SCAN", "program": "dft", "known_error": "In our tests its isomer shifts missed 27 measured ones by 0.12 mm/s on average, and its splittings were typically a quarter off, and too large for tin(II)."}, "notes": ["The parameters are for atoms at rest. Velocities are for the γ ray of 23.87 keV. The splitting has the sign of eQVzz, for the excited level's tabulated quadrupole moment Q of −132 mb (Stone, IAEA, INDC(NDS)-0833, 2021). A site's number counts its element's sites in the structure's order.", "The isomer shift is against CaSnO₃ or SnO₂, from the density at the nucleus by a straight line that is fitted to the measured shifts of 27 sites. How well it ranks similar crystals hasn't been tested.", "Spin–orbit coupling is left out, which can move the gradients at and beside Sn. In our tests it moved some heavy elements' by next to nothing, and Bi's in Bi₂Se₃ by over half."], "structure": {"cell": {"a": 9.933, "b": 5.741, "c": 14.834, "beta": 102.82}, "sites": [["Sc", "8f", 0.0545, 0.082, 0.9159], ["Zr", "8f", 0.1111, 0.4153, 0.0842], ["Zr", "8f", 0.2228, 0.4171, 0.4158], ["Sn", "4e", 0, 0.5874, 0.25], ["Sn", "8f", 0.1653, 0.082, 0.2502], ["N", "4c", 0.25, 0.25, 0], ["N", "8f", 0.0823, 0.2469, 0.5]], "relaxed_in": "r²SCAN", "starting_structure": "a calculated one from the Open Quantum Materials Database"}, "values": {"sites": {"Sn1": {"isomer_shift_mm_per_s": 2.05, "quadrupole_splitting_mm_per_s": 2.41, "Vzz_1e21_V_per_m2": -29.1, "asymmetry": 0.07, "Vzz_axis": "at 38° to its shortest bond (to Sc)"}, "Sn2": {"isomer_shift_mm_per_s": 2.05, "quadrupole_splitting_mm_per_s": 2.42, "Vzz_1e21_V_per_m2": -29.1, "asymmetry": 0.08, "Vzz_axis": "at 38° to its shortest bond (to Sc)"}}, "mean_isomer_shift_mm_per_s": 2.05}, "ground_state": {"method": "r²SCAN", "program": "dft", "energy_above_hull_meV_per_atom": 82, "magnetic_order": "none"}, "notes_on_the_results": {"notes": ["By Löwdin's projections, Sn1's valence shell holds 1.44 s and 2.91 p electrons, of which the p orbital along the axis of Vzz holds 1.24 electrons, and the two across it 0.83 each on average; Sn2's valence shell holds 1.44 s and 2.90 p electrons, of which the p orbital along the axis of Vzz holds 1.23 electrons, and the two across it 0.84 each on average. These counts move charge from anions to cations, so they compare only between sites with like neighbours, and to about 0.03 electron. In our tests such counts followed large changes of a gradient, but not always those of about 10%. In a few test crystals an s electron was worth about +3.6 mm/s of shift, and a p electron −0.4."]}, "run_times": {"this_property": ["r²SCAN single point with electric field gradients, 2 runs (24 atoms): 37 s (243 k-points) and 53 s (484 k-points) on 16 vCPUs (Intel Xeon).", "r²SCAN single point (24 atoms, 243 k-points): 61 s on 16 vCPUs (Intel Xeon).", "Together these used 40 vCPU-minutes."]}}